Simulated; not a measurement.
{"material": "amorphous Zr₇₃Al₂₇", "nominal_atomic_percent": {"Al": 27.0, "Zr": 73.0}, "how_its_cells_were_made": "The learned potential PET-MAD-S 1.6 cooled 6 melts of about 100 atoms (starting temperature 2000 to 2500 K) at 22 to 81 K/ps, with its pressure corrected to DFT's, to 45% of their starting temperature, and then to 300 K in a few ps. VASP, in r²SCAN at one k-point, without spin, then relaxed each glass's atoms and volume at 0 K. So fast a quench leaves more disorder than a real glass has, and the composition may really crystallise or unmix.", "cell": "Number 5 of 6. One cell's values scatter about the glass's.", "atoms_in_the_cell": {"Al": 26, "Zr": 71}, "structure": {"method": "A learned potential's quench, relaxed in r²SCAN by VASP.", "cubic_cell_side_angstrom": 12.765, "positions_angstrom": {"Al": [[4.44, 8.51, 11.37], [10.14, 3.67, 6.51], [0.47, 7.05, 11.23], [2.09, 4.14, 5.49], [8.6, 11.55, 5.12], [6.92, 8.29, 1.84], [11.12, 4.47, 1.06], [7.94, 10.57, 0.97], [11.8, 1.63, 11.83], [2.22, 9.81, 1.99], [2.61, 11.96, 0.55], [0.71, 3.53, 8.01], [0.34, 4.17, 3.14], [9.57, 8.45, 1.13], [8.29, 2.01, 7.17], [7.63, 5.69, 11.43], [8.54, 10.09, 9.51], [12.62, 11.11, 10.0], [12.34, 9.53, 3.52], [6.76, 5.96, 6.92], [1.71, 12.47, 5.73], [2.86, 7.65, 0.74], [6.19, 4.82, 2.63], [10.4, 0.46, 7.12], [3.89, 3.75, 0.08], [4.03, 11.29, 11.09]], "Zr": [[10.22, 4.21, 3.75], [4.71, 0.96, 12.51], [7.13, 6.95, 4.26], [2.85, 8.35, 8.83], [9.59, 3.52, 11.67], [5.76, 3.07, 7.61], [4.28, 8.02, 3.38], [1.7, 2.01, 0.79], [10.35, 11.47, 2.33], [3.91, 12.12, 3.21], [10.85, 2.52, 9.09], [2.73, 11.41, 8.51], [6.27, 0.97, 5.15], [1.26, 7.19, 3.3], [7.42, 8.49, 11.77], [9.2, 0.48, 0.07], [0.75, 12.14, 2.87], [11.65, 1.69, 2.1], [12.48, 8.58, 0.81], [7.61, 1.69, 10.01], [0.08, 4.15, 10.99], [2.26, 9.85, 4.86], [9.53, 6.49, 6.02], [5.69, 9.91, 9.11], [12.04, 8.11, 6.08], [10.28, 10.37, 7.33], [4.65, 11.61, 6.34], [3.05, 1.84, 6.97], [2.76, 2.84, 10.22], [9.53, 1.35, 4.53], [1.08, 5.33, 0.64], [8.26, 4.35, 8.81], [8.52, 5.82, 1.43], [0.27, 0.54, 8.18], [11.71, 11.76, 5.11], [1.68, 9.63, 11.5], [10.19, 12.52, 9.95], [3.09, 5.95, 10.98], [5.4, 6.33, 0.37], [12.38, 5.28, 5.78], [8.61, 7.29, 9.07], [4.9, 8.32, 6.54], [7.0, 11.79, 11.24], [5.03, 10.2, 0.81], [8.61, 2.69, 2.1], [9.42, 9.1, 3.99], [1.63, 0.4, 10.96], [0.53, 10.16, 7.39], [12.54, 2.08, 5.55], [11.08, 5.45, 8.78], [11.45, 8.53, 9.5], [7.51, 12.16, 7.79], [12.39, 11.81, 0.08], [4.93, 2.36, 2.59], [3.41, 5.1, 8.05], [5.66, 6.8, 9.43], [7.55, 3.85, 5.05], [2.24, 1.92, 3.79], [11.23, 6.77, 3.06], [6.82, 3.01, 0.14], [6.9, 0.12, 2.23], [3.23, 5.03, 2.64], [0.82, 6.42, 8.47], [6.32, 10.29, 3.92], [4.77, 4.67, 5.16], [2.4, 7.02, 5.86], [7.67, 9.07, 6.53], [5.46, 3.96, 10.45], [4.88, 0.54, 9.21], [10.47, 6.58, 11.82], [10.24, 10.15, 11.81]]}}, "density": {"method": "The volume that VASP's r²SCAN gave after the learned potential's quench.", "known_error": "Against 31 measured amorphous metals it was 3% high on average, and its root-mean-square error in a change was 9%.", "g_per_cm3": 5.73}, "resistivity": {"method": "Calculated by the Kubo–Greenwood formula, in r²SCAN without spin, by our plane-wave PAW DFT code, at 500 eV on a shifted 3×3×3 mesh. The formula's delta function is broadened to a half-width of 0.1 eV at 1/e of its height. The conductivity is averaged over the axes. The structure is VASP's relaxed one, with no thermal motion, so the temperature enters only by the Fermi function. Spin–orbit coupling, localisation beyond the cell, and a real sample's impurities, voids and surfaces are left out.", "known_error": "It narrowly missed our bar on 93 measured amorphous metals with under 40% of Mn, Fe and Co. It was about 10% low on average, and the root-mean-square error of the logarithm was 26% (32% among films), against 53% for one constant. By a split made afterwards, the 71 that are based on transition metals give 21% against 28%, with 83% of clearly different pairs in the right order, where our bar is 85%. All ten that measure over 300 µΩ cm came out at 0.4 to 0.7 of that. Only one of the 93 held nitrogen, and none was a boride or phosphide of an early transition metal.", "at_300_k_microohm_cm": 171.0, "at_other_broadenings_microohm_cm": {"0.05 eV": 177.0, "0.2 eV": 167.0, "0.4 eV": 164.0}, "notes_on_the_results": {"cautions": ["Among the checked alloys that were calculated at 100 to 200 µΩ cm, one constant did as well as this method (22%), so a small difference from another such alloy may not be real."]}}, "density_of_states": {"method": "Our sums over the same levels, in r²SCAN without spin, by our plane-wave PAW DFT code, each broadened by exp(−x²/s²) with s = 0.15 eV, and counting both spins.", "known_error": "It wasn't checked against measurements. A measured Sommerfeld coefficient is larger than the bare one, by the electrons' coupling to vibrations and spins.", "at_the_fermi_level_per_ev_and_atom": 0.94}, "run_times": ["r²SCAN ground state and Kubo–Greenwood sums in our DFT code (97 atoms): 266 s on 16 vCPUs (AMD EPYC)."]}